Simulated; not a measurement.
{"formula": "Sr4As2O", "space_group": "P2_1/m", "property": "relaxed structure and formation energy", "method": {"name": "r²SCAN+rVV10", "program": "dft"}, "notes": ["A learned potential took the relaxation's first steps, and DFT finished it. No distortion of lower symmetry was looked for, except any that an order of spins or orbitals brings, so the crystal may be unstable against one.", "The hull is built from a list of measured and predicted phases of these elements, in the same method. Most of those were relaxed by a learned potential and then loosely by DFT, which in a few left the potential's cell as it was.", "A label such as Sr1 counts that element's sites, in the structure's order.", "The formation energy is relative to fcc Sr (ferromagnetic in r²SCAN+rVV10, unlike the real metal; the moments lower that metal by about 8 meV per Sr atom), grey As and O₂ molecules."], "caution": "Some of these results are doubtful; see the notes after them.", "values": {"formation_energy_eV_per_atom": -1.758, "energy_above_hull_meV_per_atom": 124, "cohesive_energy_eV_per_atom": 4.15, "band_gap_eV": 0.64, "gap_is_direct": true, "least_direct_gap_eV": 0.64, "density_g_per_cm3": 4.16, "volume_Å3_per_atom": 29.41, "magnetic_order": "none", "dimensions_of_bonding": 3, "is_polar": false, "nearest_neighbours_Å": {"Sr–O": 2.28, "Sr–As": 3.05}, "neighbours": {"Sr1": "1 O at 2.33 Å and 4 As (1 at 3.05, 1 at 3.16 and 2 at 3.67 Å)", "Sr2": "1 O at 2.34 Å, 4 As (1 at 3.16, 1 at 3.23 and 2 at 3.75 Å) and 2 Sr at 3.76 Å [1 more As at 4.12 Å]", "Sr3": "1 O at 2.28 Å and 4 As at 3.15 to 3.32 Å [SrOAs₄ square pyramid]", "As1": "8 Sr (6 at 3.05 to 3.24 and 2 at 3.75 Å)", "As2": "8 Sr at 3.16 to 3.67 Å", "O": "4 Sr (2 at 2.28, 1 at 2.33 and 1 at 2.34 Å)"}, "shortest_distances_of_other_pairs_Å": {"Sr–Sr": 3.37}, "lowest_mixture_of_other_formulas": [{"formula": "Sr3As2", "space_group": "Pnma", "share_of_atoms": 0.714, "formation_energy_eV_per_atom": -1.357, "structure_is_by_analogy": true}, {"formula": "SrO", "space_group": "Fm-3m", "share_of_atoms": 0.286, "formation_energy_eV_per_atom": -3.043, "structure_is_from": "the Materials Project"}], "energy_above_that_mixture_meV_per_atom": 81}, "structure": {"cell": {"a": 6.98, "b": 6.943, "c": 8.995, "beta": 109.18}, "sites": [["Sr", "2e", 0.0534, 0.25, 0.3577], ["Sr", "2e", 0.0821, 0.25, 0.9264], ["Sr", "4f", 0.4889, 0.0072, 0.2549], ["As", "2e", 0.7042, 0.25, 0.0459], ["As", "2e", 0.7705, 0.25, 0.5693], ["O", "2e", 0.2563, 0.25, 0.1972]], "relaxed_in": "r²SCAN+rVV10", "before_relaxation": {"source": "a calculated one from the Alexandria database", "space_group": "P2_1/m", "cell": {"a": 7.084, "b": 7.089, "c": 9.022, "beta": 108.91}, "sites": [["Sr", "2e", 0.0487, 0.25, 0.3565], ["Sr", "2e", 0.0769, 0.25, 0.925], ["Sr", "4f", 0.485, 0.0089, 0.2541], ["As", "2e", 0.7028, 0.25, 0.0454], ["As", "2e", 0.7672, 0.25, 0.5682], ["O", "2e", 0.2535, 0.25, 0.1962]]}}, "notes_on_the_results": {"notes": ["With a gap as narrow as this crystal's, r²SCAN+rVV10 can put the wrong valley lowest, as it does in Ge.", "Through their 4 As and 1 O, Sr1 and Sr2 each share edges with 9 Sr, and corners with 13 Sr (Sr–As–Sr 74 to 150°). Through its 4 As and 1 O, Sr3 shares a face with 1 Sr, edges with 7 Sr, and corners with 14 Sr (Sr–As–Sr 74 to 150°).", "The crystal lies 124 meV per atom above another structure of this formula, one from the Materials Project in space group I4/mmm. That structure has a formation energy of −1.882 eV per atom and 27.1 Å³ per atom, and is listed with 7 atoms in its primitive cell. On its own mesh of k-points, that structure's gap is 1.6 eV in r²SCAN+rVV10. The Materials Project or the COD lists a sample in that space group.", "No moments survive from a start with parallel spins.", "The band gap is direct, at Γ.", "At its size, the gap in r²SCAN+rVV10 is typically 20 to 40% too narrow, by our tests, and can be under half the real one."], "on_the_method": {"known_error": "On compounds with a large volume per atom in our tests, it missed measured formation enthalpies by 0.06 eV per atom and volumes by 1.7% on average. Its competing phases and elements may have used any of our builds. Put on one zero, their energies agreed within 0.13 meV per atom in nine of ten, but about one magnetic run in fifty ended in another state."}}, "run_times": {"relaxation_and_ground_state": ["The learned potential PET-MAD, first guess at the structure, which DFT may not use (14 atoms): 13 s on 4 vCPUs (Intel Xeon).", "r²SCAN+rVV10 single point (14 atoms, 24 k-points, spin-polarised): 18 s on 4 vCPUs (AMD EPYC).", "r²SCAN+rVV10 single point (14 atoms, 96 k-points): 9 s on 16 vCPUs (AMD EPYC).", "r²SCAN+rVV10 relaxation (14 atoms, 48 k-points, 5 steps): 14 s on 16 vCPUs (AMD EPYC).", "r²SCAN+rVV10 single point with band energies, 2 runs (14 atoms, 60 k-points): 9 s (bands at 6 k-points) and 20 s (bands at 124 k-points) on 16 vCPUs (AMD EPYC).", "Together these used 16 vCPU-minutes."]}}